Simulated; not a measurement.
{"formula": "VRhP", "space_group": "Pnma", "property": "electric field gradients and quadrupole couplings", "method": {"name": "r²SCAN", "program": "dft", "known_error": "In our tests on 74 crystals, none a known magnet or with a U, 83 quadrupole couplings lay typically 10% from the measured ones, but small ones can be far off, and in four salts with nearly degenerate d orbitals Fe's Mössbauer splittings were mostly 1.6 to 3 times too large."}, "notes": ["The gradients are for atoms at rest. Vzz is the tensor's principal value of largest size. A coupling is the size of eQVzz/h, for the isotope's tabulated quadrupole moment Q (Stone, IAEA, INDC(NDS)-0833, 2021).", "The gradients are those of the magnetic state, whose order, uneven filling of the orbitals or slight distortion can give a site a gradient or an asymmetry that the structure's symmetry forbids. Where it makes a site's atoms differ, the largest is given. An NQR line leaves out the hyperfine field of that order, which would split it.", "The remaining notes are on the crystal's structure and ground state.", "r²SCAN can choose the wrong magnetic order, or give one to a crystal that really has none."], "caution": "Some of these results are doubtful; see the notes after them.", "values": {"sites": {"V": {"Vzz_1e21_V_per_m2": 2.65, "asymmetry": 0.61, "Vzz_axis": "at 85° to its shortest bond (to P)", "isotope": "51V", "quadrupole_coupling_size_MHz": 3.34, "highest_NQR_line_MHz": 0.687}, "Rh": {"Vzz_1e21_V_per_m2": -0.46, "asymmetry": 0.57}, "P": {"Vzz_1e21_V_per_m2": 0.99, "asymmetry": 0.95}}}, "structure": {"cell": {"a": 6.113, "b": 3.723, "c": 6.997}, "sites": [["V", "4c", 0.0283, 0.25, 0.1699], ["Rh", "4c", 0.1456, 0.25, 0.5655], ["P", "4c", 0.257, 0.25, 0.8771]], "relaxed_in": "r²SCAN", "starting_structure": "a calculated one, made by putting other elements into a structure from the Materials Project or the Crystallography Open Database and relaxing it with the learned potential PET-OMat"}, "ground_state": {"method": "r²SCAN", "program": "dft", "energy_above_hull_meV_per_atom": 0, "magnetic_order": "antiferromagnetic"}, "notes_on_the_results": {"notes": ["By Löwdin's projections, V's d orbitals hold 3.95 electrons, and dxy + dx²−y² − (dxz + dyz)/2 − dz² is +0.12, with z along the axis of Vzz. These counts move charge from anions to cations, so they compare only between sites with like neighbours, and to about 0.03 electron. A positive imbalance makes Vzz more positive, but uneven p orbitals, which aren't counted, often outweigh it.", "Where the asymmetry is near 1, Vzz's sign and axis say little.", "The remaining notes are on the crystal's structure and ground state.", "Calculated moments can open a gap as narrow as this crystal's in one that is really a metal, as r²SCAN's do in TaSe₂, though a real gap may also be wider."]}, "run_times": {"this_property": ["r²SCAN single point with electric field gradients (12 atoms, 240 k-points, spin-polarised): 1.7 min on 4 vCPUs (AMD EPYC).", "r²SCAN single point (12 atoms, 240 k-points, spin-polarised): 99 s on 4 vCPUs (AMD EPYC).", "Together these used 13 vCPU-minutes."]}}